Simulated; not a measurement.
{"film": "amorphous In–Ga–Zn oxide (In:Ga:Zn = 2:1:3)", "defect": "an oxygen vacancy", "method": "Plane-wave PAW DFT in VASP 6.6.1, with the potentials In_d, Ga_d_GW, Zn, O and H, at 450 eV, in a periodic amorphous cell of about 72 metal atoms, made self-consistent at the one k-point (¼, ¼, ¼). Each run begins with a rough one in PBEsol, which in a charged cell gives a BRMIX warning, as it starts from neutral atoms. Every run is a single point at a structure that r²SCAN relaxed in our DFT code, in a cell that a learned potential had quenched. A defect's structure is a minimum from a search about one site. It needn't be the lowest there, nor its charge the stable one. The cell has one defect for about 100 O, and a uniform background cancels any charge. Its O are matched to the perfect film's by the least movement, which also names any vacant site, and a distance from the defect is from the nearest of that site and its H. r²SCAN and LAK are meta-GGAs, and HSE06 is a screened hybrid. A shift is a core electron's binding energy, as XPS sees it, less its element's mean in the perfect cell. An initial-state shift has no hole, and is that of the depth of r²SCAN's 1s level, for the metals too. A shift with the hole comes from the cost in total energy of taking an electron from one atom's O 1s, In 3d, Ga 2p or Zn 2p shell and out of the cell, while the valence electrons relax, without spin, and the atoms and the other core electrons are held. That cost less the 1s level's depth is set against its mean over eight O, or two atoms of that metal, drawn at random from the perfect cell, and the difference is added to the initial-state shift. A defect's cell is aligned with the perfect one on the levels of the half of the atoms that lie furthest from the defect. The atoms described are any hydroxyl's O, the nearest metal to any H on metal and, where electrons are trapped, the nearby metal or pair of metals whose spheres gain most s electrons in r²SCAN. Beside an H, those must also match the metals that hold the electrons in our DFT code. If that leaves no O or no metal, the most changed one is added, which is that within 4 Å whose 1s level the defect moves most, up or down. In, Ga and Zn count as bonded to O within 2.65, 2.35 and 2.5 Å, and to H within 2.45, 2.2 and 2.25, and H to O within 1.3.", "film's_making": "The film is modelled by 7 cubic, periodic and stoichiometric cells of 162 atoms, with no surface and no hydrogen of their own. A learned potential cooled each from a melt, at 10 K/ps from 1,900 to 700 K, at no pressure. 3 more of this film's cells were dropped for beginning to crystallise. r²SCAN relaxed the cells to zero pressure, though a cube keeps a shear stress of about 1 GPa, and aged them: it put a vacancy (neutral, and +2) or a proton at each O, or a hydride beside each metal atom, relaxed, undid that and relaxed again, and kept any form that was over 0.04 eV lower with no O–O or metal–metal bond. A wider search can still find lower ones. A sputtered or ALD film isn't made so, and its structure may differ.", "known_errors": "An initial-state shift can have the wrong sign beside a defect: in our first 450 or so defects, r²SCAN's hole added 0.4 to 1.0 eV at a hydroxyl, and took 0.3 to 1.0 eV from a metal with trapped electrons, 0.2 ± 0.1 from a hydride's metal and 0.1 ± 0.2 from an O beside a vacancy. Beside a charged defect that was alone, with no free carriers, the shifts would be roughly 0.2 eV higher for each positive charge and lower for each negative one, which can be 100% of them, and that isn't added. The few drawn atoms leave the zero of the shifts with a hole unsure by about 0.04 eV, or 8% of a shift of 0.5 eV. In five defects' cells, a cutoff of 600 eV or four k-points moved r²SCAN's shifts by at most 0.01 eV, or 2% of their mean size. Between gases, such shifts were within about 5% of those of PySCF with all electrons, though each metal had only two or three gases. No larger cell was tried, and no second code has repeated a film.", "lab_check": "Against hydroxyls' measured O 1s shifts in eight crystalline hydroxides and oxyhydroxides, r²SCAN's were 14% (0.16 eV) off on average, mostly too small, which passes our bar of 25%. LAK's and HSE06's were 12% off. In amorphous InGaZnO₄, ZnGa₂O₄ and ZnAl₂O₄, seven separations of O 1s from a metal's line, less the same in that metal's own oxide, were 92% (0.23 eV) off in r²SCAN, which misses that bar, though the sources themselves scatter by 0.1 to 0.3 eV. The shifts of metal–metal bonds in GaSe and InSe had the right sign and were 33% too small, but are too few for a test. No shift at a vacancy or a hydride was checked.", "series": "XPS shifts: oxygen vacancies in amorphous In–Ga–Zn oxide (In:Ga:Zn = 2:1:3)", "cell": {"name": "cell 5, site 154", "atoms_with_no_defect": "In24 Ga12 Zn36 O90", "side_Å": 12.71, "film's_density_g/cm³": 6.06}, "charge": "0", "metals_about_the_vacant_site_in_the_perfect_film": "In3Zn", "atoms_within_4_Å_of_the_defect_or_described_below,_by_their_numbers_in_this_cell,_xyz_in_Å": "the vacant site: 0.00 0.00 0.00; In 1: 1.82 -0.35 1.16; O 141: -1.78 1.24 -0.34; In 4: -2.04 -0.93 -0.66; Zn 52: -0.88 1.74 1.42; O 96: 1.06 1.70 1.60; O 89: -0.93 -0.81 -2.40; O 137: 2.60 0.62 -0.52; O 142: 0.48 -1.61 2.34; O 81: -0.93 -2.88 -0.32; Zn 45: 0.96 -2.92 -0.92; O 112: 2.27 -2.27 0.39; Zn 58: -1.11 -2.60 1.60; Ga 27: -1.54 2.33 -1.87; O 77: -2.28 0.94 2.56; O 110: -2.90 -1.77 1.15; Zn 40: 3.10 -0.69 -1.86; Zn 56: 1.56 3.32 0.36; In 9: 2.00 2.32 -2.09; O 155: 1.77 -2.12 -2.49; O 154: 0.00 2.59 -2.85", "about_this_form": ["In r²SCAN this form's highest filled level lies over the conduction edge or within 0.3 eV of it, so in a larger cell the band may take its electrons.", "The film doesn't go back once this defect is undone, so its changes include a lasting rearrangement."], "atoms": [{"line": "O 1s of atom 141", "is": "the most changed O within 4 Å", "neighbours_(and_how_many_O_each_metal_has)": "Ga at 1.90 Å (4 O), Zn at 2.04 Å (4 O), Zn at 2.19 Å (4 O), In at 2.21 Å (5 O)", "from_the_defect_Å": 2.19, "in_the_perfect_film": "Ga at 1.93 Å (5 O), Zn at 1.96 Å (4 O), Zn at 2.07 Å (5 O), In at 2.30 Å (6 O)", "moved_from_there_Å": 0.46, "initial-state_shift_in_r²SCAN_eV": 0.71, "of_which_the_change_from_the_perfect_film_eV": 0.9, "shift_with_the_hole_eV": {"r²SCAN": 0.48, "LAK": 0.49, "HSE06": 0.51}}, {"line": "In 3d of atom 9", "is": "a metal with a share of the trapped electrons", "neighbours": "O at 2.15, 2.22, 2.23 and 2.39 Å; nearest metal Zn at 2.69 Å", "from_the_defect_Å": 3.71, "in_the_perfect_film": "O at 2.12, 2.14, 2.19, 2.21, 2.26 and 2.59 Å; nearest metal Zn at 3.18 Å", "moved_from_there_Å": 2.14, "s_electrons_gained_in_r²SCAN": 0.18, "initial-state_shift_in_r²SCAN_eV": 0.15, "of_which_the_change_from_the_perfect_film_eV": 0.05, "shift_with_the_hole_eV": {"r²SCAN": -0.64, "LAK": -0.66, "HSE06": -0.78}}], "other_atoms_within_4_Å": {"columns": "the atom (and its neighbours), its distance from the defect in Å, its initial-state shift in r²SCAN, and the change in that from the perfect film, in eV", "rows": ["In 1 (5 O, was 6 O) 2.18 0.20 0.42", "In 4 (5 O, was 6 O) 2.34 0.49 0.36", "Zn 52 (4 O, was 5 O) 2.41 0.13 0.21", "O 96 (InZn3) 2.56 0.50 0.03", "O 89 (InZn2, was In2Zn2) 2.70 -0.82 -0.57", "O 137 (In3Zn) 2.72 -0.01 -0.02", "O 142 (In2Zn2) 2.88 0.71 0.14", "O 81 (InZn3) 3.05 0.36 0.21", "Zn 45 (4 O) 3.21 -0.20 0.00", "O 112 (InZn2, was InZn3) 3.24 -0.39 -0.25", "Zn 58 (4 O) 3.25 0.41 0.15", "Ga 27 (4 O, was 5 O) 3.36 0.37 0.48", "O 77 (Zn4) 3.55 0.05 0.10", "O 110 (In2Zn2) 3.59 0.31 0.32", "Zn 40 (4 O) 3.68 -0.45 -0.53", "Zn 56 (3 O) 3.69 0.38 -0.62", "O 155 (InZn3, was In2Zn2) 3.72 -0.33 0.09", "O 154 (InGa2) 3.84 0.25 0.15"]}, "initial-state_shifts_in_r²SCAN_of_the_cell's_89_O": {"mean_change_from_the_perfect_film_of_the_11_within_4_Å_eV": 0.1, "greatest_eV": {"here": 0.74, "at_the_same_sites_in_the_perfect_film": 0.69}, "number_over_+0.8_eV": {"here": 0, "at_the_same_sites_in_the_perfect_film": 0}}, "mean_seconds_for_one_hole_on_16_vCPUs,_with_the_last_two_starting_from_r²SCAN's_orbitals": {"the start in PBEsol": 208, "r²SCAN": 340, "LAK": 482, "HSE06": 2292}, "run_times": ["r²SCAN ground state, with core levels and field gradients, in VASP, 2 runs (161 to 162 atoms): 600 to 604 s each on 16 vCPUs (AMD EPYC).", "single points with a core hole in r²SCAN, then LAK, then HSE06, in VASP, 2 runs (161 atoms): 2,280 to 4,368 s each on 16 vCPUs (AMD EPYC, Intel Xeon).", "LAK ground state, with core levels and field gradients, in VASP (161 atoms): 659 s on 16 vCPUs (AMD EPYC).", "HSE06 ground state, with core levels and field gradients, in VASP (161 atoms): 3,174 s on 16 vCPUs (AMD EPYC)."]}